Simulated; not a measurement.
{"conductor": "Cu (fcc)", "boundary": "Σ3 (112)[1-10] symmetric tilt boundary", "disorientation_deg": 60.0, "guest": "Zn", "series": ["The resistance that guests add to the Σ3 (112)[1-10] symmetric tilt boundary of Cu (fcc)", "The resistance that Zn adds to conductors' grain boundaries"], "method": "Landauer transmission at zero bias between two semi-infinite perfect crystals, from plane-wave PAW DFT in our DFT code, in r²SCAN, PBEsol and LAK (the meta-GGA of Lebeda, Aschebrock and Kümmel), all on one structure. The junction's potential comes from a slab of 79 atoms, with about 15 Å or more of each crystal, k-points that span 38 Å or more, a Gaussian smearing of 0.1 eV and no search for lower electronic states. Each crystal's potential comes from a bulk run of its own. The plane waves fade out smoothly around 450 eV in r²SCAN, 360 eV in PBEsol and 570 eV in LAK. The conductance per area, G, is averaged over the electrons' energies at 300 K, with the atoms at rest, and is summed over 2,648 inequivalent k-points in r²SCAN, which the program refined. With G₁ and G₂ the perfect crystals' ballistic conductances, the specific resistance is 1/G − (1/G₁ + 1/G₂)/2, a formula that takes the arriving electrons' directions to be randomised. 1 fΩ m² is 10⁻¹⁵ Ω m². Those sizes and methods are of the cell with 6.39 guests per nm². The clean boundary has the same cutoffs, in its own repeat.", "structure_found_by": "The clean boundary is flat, ordered and at 0 K. 1,000 trials on interatomic potentials, ranked by the learned potential PET-MAD, proposed its forms. r²SCAN relaxed the best in a periodic bicrystal, whose boundaries are about 21 Å apart, and this is the lowest that ended soundly, or the simplest that ties with it. It was then set between two perfect crystals at r²SCAN's lattice, which were held at the offset of that bicrystal's grains, and r²SCAN relaxed the 27 Å between them again, in a slab with about 7 Å or more of each. At 1.6 guests per nm², a learned potential proposed the guest's sites, r²SCAN relaxed 10 of them, and the lowest sound one was taken. Each denser cell starts from that site in a smaller repeat, with no new search, so it needn't be the lowest form at its coverage, and whether it would form wasn't calculated. Every cell was relaxed as a bicrystal with guests at one of its two boundaries, whose grains could part and slide, and then between perfect crystals as the clean one was. The guests are an ordered array, and not a random one. The dilute guest had no moment over 0.1 μB, so no cell has spin.", "tests": "On 15 ordered grain boundaries in 11 conductors, 25 Å of each crystal in the slab changed the resistance by at most 0.5%. Relaxing a region about 10 Å thicker around each of those boundaries changed its resistance by at most 2%. As a second code, SIESTA with TBtrans repeated 200 of our smaller ordered boundaries in PBEsol, on the same structures and by the same formula. Of those, 95 had a guest, and 183 were drawn at random. It gave no result on 2 more. Our DFT code's whole resistance differed from SIESTA's by a median 1.3%, and by at most 20%. In seven null tests, in which the guest was the host's own atom in a shaken supercell, the resistance came within 1.5% of the clean boundary's, and our margin for a real change is twice that. Without the refined run, what the guests add in the main method moved by a median 0.2% of the clean boundary's resistance, and by at most 3%, in 51 cells of 19 cases. A null test at copper's coherent twin was then 3.6% off, so without that run the margin is 7% at a boundary that reflects under a tenth.", "lab_check": "We found no usable measurement of what a known amount of an impurity adds to a boundary's resistance. On elemental metals' clean boundaries this method missed its lab check, as in earlier studies, since real polycrystals resisted up to several times as much.", "the_dilute_site": {"about": "In r²SCAN, PBEsol and RPBE, on r²SCAN's structures, scaled to each method's lattice, at a fixed length and at 0 K. A negative energy favours the boundary over the guest's lowest site in the bulk. In 20 tests, twice the area moved such an energy by about 0.04 eV on average (3 to 6% of the mean size), and by 0.2 eV at most. The lab check above isn't of these energies.", "sort": "in place of Cu", "distance_from_the_boundary's_plane_A": 1.55, "segregation_energy_eV": {"r²SCAN": -0.07, "PBEsol": -0.07, "RPBE": -0.06}}, "by_coverage": [{"guests_per_nm2": 1.6, "guests'_spacing_along_their_rows_and_between_those_A": [8.0, 7.8], "doubts": ["Some of these results are doubtful; see the notes after them."], "results": {"r²SCAN": {"specific_resistance_fOhm_m2": 0.11, "conductance_per_fOhm_m2": 1.002, "perfect_crystal's_ballistic_conductance_per_fOhm_m2": 1.13, "percent_of_channels_reflected": 11.1, "program's_estimate_of_the_k_sum's_error_in_the_conductance_percent": 0.3}, "PBEsol": {"specific_resistance_fOhm_m2": 0.109, "conductance_per_fOhm_m2": 1.004, "perfect_crystal's_ballistic_conductance_per_fOhm_m2": 1.13, "percent_of_channels_reflected": 11.0, "program's_estimate_of_the_k_sum's_error_in_the_conductance_percent": 0.3}, "LAK": {"specific_resistance_fOhm_m2": 0.115, "conductance_per_fOhm_m2": 0.9955, "perfect_crystal's_ballistic_conductance_per_fOhm_m2": 1.12, "percent_of_channels_reflected": 11.5, "program's_estimate_of_the_k_sum's_error_in_the_conductance_percent": 0.4}}, "clean_boundary's_specific_resistance_fOhm_m2": {"r²SCAN": 0.105, "PBEsol": 0.104, "LAK": 0.109}, "added_resistance_fOhm_m2": {"r²SCAN": 0.005, "PBEsol": 0.005, "LAK": 0.006}, "added_as_percent_of_the_clean": {"r²SCAN": 5, "PBEsol": 5, "LAK": 5}, "agreement": "All 3 methods with a value have it raise the resistance, by 5%.", "in_r²SCAN": {"guest's_neighbours_within_1.25_times_its_shortest_bonds_A": {"Cu": [2.52, 2.52, 2.54, 2.54, 2.56, 2.56, 2.6, 2.6, 2.66, 2.66, 2.69, 2.83, 2.83]}, "widening_over_the_clean_boundary_A": 0.03, "grains'_slide_from_the_start_A": 0.1, "largest_change_in_a_distance_under_3.5_A_from_the_start_A": 0.1, "guest's_Bader_charge_e": 0.26}, "notes_on_the_results": {"doubts": ["In r²SCAN and PBEsol and LAK this cell or the clean one lacks the second, refined self-consistent run, so their difference is less sure."]}}, {"guests_per_nm2": 3.19, "guests'_spacing_along_their_rows_and_between_those_A": [5.1, 6.2], "doubts": ["Some of these results are doubtful; see the notes after them."], "results": {"r²SCAN": {"specific_resistance_fOhm_m2": 0.122, "conductance_per_fOhm_m2": 0.9911, "perfect_crystal's_ballistic_conductance_per_fOhm_m2": 1.13, "percent_of_channels_reflected": 12.1, "program's_estimate_of_the_k_sum's_error_in_the_conductance_percent": 0.4}, "PBEsol": {"specific_resistance_fOhm_m2": 0.121, "conductance_per_fOhm_m2": 0.9934, "perfect_crystal's_ballistic_conductance_per_fOhm_m2": 1.13, "percent_of_channels_reflected": 12.0, "program's_estimate_of_the_k_sum's_error_in_the_conductance_percent": 0.3}, "LAK": {"specific_resistance_fOhm_m2": 0.127, "conductance_per_fOhm_m2": 0.9843, "perfect_crystal's_ballistic_conductance_per_fOhm_m2": 1.13, "percent_of_channels_reflected": 12.5, "program's_estimate_of_the_k_sum's_error_in_the_conductance_percent": 0.4}}, "clean_boundary's_specific_resistance_fOhm_m2": {"r²SCAN": 0.105, "PBEsol": 0.104, "LAK": 0.109}, "added_resistance_fOhm_m2": {"r²SCAN": 0.017, "PBEsol": 0.017, "LAK": 0.018}, "added_as_percent_of_the_clean": {"r²SCAN": 16, "PBEsol": 16, "LAK": 17}, "agreement": "All 3 methods with a value have it raise the resistance, by 16% to 17%.", "in_r²SCAN": {"guest's_neighbours_within_1.25_times_its_shortest_bonds_A": {"Cu": [2.52, 2.52, 2.53, 2.53, 2.56, 2.56, 2.59, 2.59, 2.67, 2.67, 2.69, 2.83, 2.83]}, "widening_over_the_clean_boundary_A": 0.05, "grains'_slide_from_the_start_A": 0.04, "largest_change_in_a_distance_under_3.5_A_from_the_start_A": 0.19, "guest's_Bader_charge_e": 0.26}, "notes_on_the_results": {"doubts": ["In r²SCAN and PBEsol and LAK this cell or the clean one lacks the second, refined self-consistent run, so their difference is less sure."]}}, {"guests_per_nm2": 6.39, "guests'_spacing_along_their_rows_and_between_those_A": [2.5, 6.2], "doubts": ["Some of these results are doubtful; see the notes after them."], "results": {"r²SCAN": {"specific_resistance_fOhm_m2": 0.16, "conductance_per_fOhm_m2": 0.9553, "perfect_crystal's_ballistic_conductance_per_fOhm_m2": 1.13, "percent_of_channels_reflected": 15.3, "program's_estimate_of_the_k_sum's_error_in_the_conductance_percent": 0.2}, "PBEsol": {"specific_resistance_fOhm_m2": 0.157, "conductance_per_fOhm_m2": 0.9592, "perfect_crystal's_ballistic_conductance_per_fOhm_m2": 1.13, "percent_of_channels_reflected": 15.0, "program's_estimate_of_the_k_sum's_error_in_the_conductance_percent": 0.2}, "LAK": {"specific_resistance_fOhm_m2": 0.169, "conductance_per_fOhm_m2": 0.9455, "perfect_crystal's_ballistic_conductance_per_fOhm_m2": 1.13, "percent_of_channels_reflected": 16.0, "program's_estimate_of_the_k_sum's_error_in_the_conductance_percent": 0.3}}, "clean_boundary's_specific_resistance_fOhm_m2": {"r²SCAN": 0.105, "PBEsol": 0.104, "LAK": 0.109}, "added_resistance_fOhm_m2": {"r²SCAN": 0.055, "PBEsol": 0.053, "LAK": 0.06}, "added_as_percent_of_the_clean": {"r²SCAN": 52, "PBEsol": 50, "LAK": 55}, "agreement": "All 3 methods with a value have it raise the resistance, by 50% to 55%.", "in_r²SCAN": {"guest's_neighbours_within_1.25_times_its_shortest_bonds_A": {"Cu": [2.52, 2.52, 2.56, 2.56, 2.59, 2.59, 2.69, 2.69, 2.7, 2.91, 2.91], "Zn": [2.53, 2.53]}, "widening_over_the_clean_boundary_A": 0.13, "grains'_slide_from_the_start_A": 0.18, "largest_change_in_a_distance_under_3.5_A_from_the_start_A": 0.33, "guest's_Bader_charge_e": 0.21}, "notes_on_the_results": {"doubts": ["In r²SCAN and PBEsol and LAK this cell or the clean one lacks the second, refined self-consistent run, so their difference is less sure."]}}], "the_boundary": {"about": "In r²SCAN, for the clean boundary in the periodic bicrystal. A bond joins atoms within 3.05 Å. An atom is disturbed if its neighbours lie, as a root mean square, over a tenth of the shortest bond from their places in either grain.", "lattice_constants_A": [3.576, 3.576, 3.576], "energy_J_m2": 0.663, "excess_volume_A3_per_A2": 0.1, "repeat's_area_A2": 15.7, "the_boundary's_plane_is": "no mirror or glide plane", "disturbed_atoms_per_nm2": 57.5, "net_bonds_missing_per_nm2": 6.4, "shortest_distances_A": {"bicrystal": {"Cu–Cu": 2.41}, "bulk": {"Cu–Cu": 2.53}}}, "structure_at_6.39_guests_per_nm2": {"guest's_place_among_the_atoms_between_counted_from_0": 16, "repeat_in_the_plane_A": [[2.5284, 0.0, 0.0], [0.0, 6.1932, 0.0]], "lower_crystal": {"fills_the_heights_below_A": 7.465, "vectors_A": [[-2.5284, 0.0, 0.0], [0.0, -6.1932, 0.0], [1.2642, -2.0644, 0.7299]], "atoms_A": [["Cu", -0.002, 2.602, 10.75]]}, "atoms_between_A": [["Cu", -0.002, 4.668, 7.83], ["Cu", 1.262, 2.606, 8.562], ["Cu", -0.002, 0.544, 9.29], ["Cu", 1.262, 4.674, 10.018], ["Cu", -0.002, 2.611, 10.753], ["Cu", 1.262, 0.549, 11.48], ["Cu", -0.002, 4.678, 12.203], ["Cu", 1.262, 2.616, 12.95], ["Cu", -0.002, 0.554, 13.667], ["Cu", 1.262, 4.684, 14.387], ["Cu", -0.002, 2.619, 15.15], ["Cu", 1.262, 0.562, 15.851], ["Cu", -0.002, 4.684, 16.567], ["Cu", 1.262, 2.622, 17.361], ["Cu", -0.002, 0.561, 18.022], ["Cu", 1.263, 4.678, 18.745], ["Zn", -0.002, 2.644, 19.738], ["Cu", 1.262, 0.504, 20.164], ["Cu", 1.262, 4.341, 21.176], ["Cu", -0.002, 0.032, 22.187], ["Cu", 1.262, 2.13, 22.305], ["Cu", -0.002, 4.031, 23.364], ["Cu", 1.262, 6.044, 24.238], ["Cu", -0.002, 1.927, 24.663], ["Cu", 1.262, 3.941, 25.557], ["Cu", -0.002, 6.01, 26.338], ["Cu", 1.262, 1.88, 26.938], ["Cu", -0.002, 3.928, 27.744], ["Cu", 1.262, 5.998, 28.487], ["Cu", -0.002, 1.866, 29.166], ["Cu", 1.262, 3.925, 29.928], ["Cu", -0.002, 5.992, 30.662], ["Cu", 1.262, 1.86, 31.372], ["Cu", -0.002, 3.922, 32.114], ["Cu", 1.262, 5.987, 32.846], ["Cu", -0.002, 1.857, 33.568], ["Cu", 1.262, 3.919, 34.303]], "upper_crystal": {"fills_the_heights_above_A": 34.668, "vectors_A": [[2.5284, 0.0, 0.0], [0.0, 6.1932, 0.0], [-1.2642, 2.0644, 0.7299]], "atoms_A": [["Cu", -0.002, 3.918, 32.113]]}}, "run_times": ["r²SCAN relaxation between two leads, in our DFT code (57 atoms): 13 s on one H200.", "r²SCAN relaxation of a bicrystal and its third vector, in our DFT code, 4 runs (116 to 232 atoms): 141 to 559 s each on 32 vCPUs (AMD EPYC, Intel Xeon).", "r²SCAN relaxation between two leads, in our DFT code, 3 runs (57 to 228 atoms): 87 to 393 s each on 32 vCPUs (AMD EPYC).", "r²SCAN transmission in our DFT code (316 atoms): 514 s on one H100.", "PBEsol transmission in our DFT code, 2 runs (79 to 316 atoms): 60 to 639 s each on one H100.", "LAK transmission in our DFT code (316 atoms): 698 s on one H100.", "r²SCAN transmission in our DFT code, 3 runs (79 to 158 atoms): 612 to 1,960 s each on 32 vCPUs (AMD EPYC, AMD EPYC 9755).", "LAK transmission in our DFT code, 3 runs (79 to 158 atoms): 373 to 2,929 s each on 32 vCPUs (AMD EPYC, Intel Xeon).", "PBEsol transmission in our DFT code, 2 runs (79 to 158 atoms): 694 to 1,859 s each on 32 vCPUs (AMD EPYC).", "r²SCAN relaxation of a bicrystal and its third vector, in our DFT code, 2 runs (58 atoms): 71 to 173 s each on 16 vCPUs (AMD EPYC, Intel Xeon 6975P-C)."]}